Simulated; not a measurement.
{"compound": "Zn2(C9H18NS2)4", "formula": "C36H72N4S8Zn2", "g_per_mol": 948.2, "ligands_with_charges_guessed_from_their_bond_lengths": {"C9H18NS2": "CCCCN(CCCC)C(=S)[S-], bound 2 by 2 S, 2 by 2 S to 2 metal atoms"}, "crystal": "The start is a measured structure (at 180 K, Almeida Paz et al., 2003, doi:10.1107/S160053680302419X; COD 2202451). Some of its sites were disordered, and only one of each was kept. As it's used here, it's in P2_1/c and is made of molecules, with 4 C36H72N4S8Zn2 in a primitive cell.", "method": "Plane-wave PAW DFT in VASP 6.6.1, at 520 eV, without spin–orbit coupling. rev-vdW-DF2 relaxed the crystal, with its cell and in its starting symmetry unless a mode at Γ proved clearly unstable, and the free molecule. r²SCAN-D4, r²SCAN+rVV10 and, in all but the dearest crystals, PBE0-D4 are single points on those structures. The compound is taken to stay this crystal and to evaporate whole: melting, other crystal forms, the loss of a ligand and decomposition weren't calculated, so a value doesn't show that it can be sublimed. Each molecule is in a cube that keeps it over 9 Å from its images, with a dipole correction. The crystal's k-mesh is 1×1×1 for its energies, in a primitive cell of 15.8×16.3×18.2 Å, and repeats over at least 10.5 Å for its relaxation. PBE0's exact exchange is cut off at 7 Å in both phases. No other size of molecule was tried in the vapour. Its vibrations weren't calculated, so it has no vapour pressure, and the crystal's stability is untested.", "known_errors": ["In a check against measurements, rev-vdW-DF2 met our marks for enthalpies and temperatures, but missed our mark for changes between like compounds. They're mostly halides, carbonyls, cyclopentadienyls and β-diketonates, with no amide or alkoxide. Some vibrations, single points and gases' shapes were redone after its first scores.", "On 69 measured crystals the enthalpy's mean error was 13% in rev-vdW-DF2, 13% in r²SCAN-D4, 19% in r²SCAN+rVV10 and 11% in PBE0-D4, with biases of +8%, +3%, +17% and +3%. Part of that is the measurements', as two of one compound differ by 13% on average, in the 39 that have several. In rev-vdW-DF2 the change between 92 like pairs was off by 14 kJ/mol (81% of its mean size), with the right sign in 40 of the 53 changes of 10 kJ/mol or more.", "On 29, the kelvins at which a measured pressure is reached were off by 8%, 12%, 8% and 12%, in that order of methods, and the pressures by a mean 1.0, 1.6, 1.0 and 1.7 powers of ten. For the 16 metal-organics, hypothetical packings included, log10 of the calculated pressure over the measured one averaged +1.2, +1.9, +0.1 and +2.4, and 9 M(acac)3's entropies of sublimation were 12 to 20% too high, which r²SCAN+rVV10's high enthalpies offset.", "Hypothetical packings were off by 24% in 25 enthalpies and 15% in 6 temperatures, in rev-vdW-DF2. The worst temperature, ZrBr4's, was off by -44%.", "A second DFT program, our DFT code, repeated 44 early crystals' static energies on the same structures. It differed by a mean 1.5% in r²SCAN+rVV10, but was always lower in rev-vdW-DF2: by 4 to 7% for compounds with carbon, and by up to 18% for halides.", "In small crystals, 680 eV (six tested) or finer grids (five) moved the static energies by 0.6% at most. Another 3 Å on the least vacuum and the mesh's least repeat (eleven) moved them by up to 0.3%, or 2% in SbI3. A larger cell for the vibrations moved six crystals' entropies by up to 1.6%, and their lowest optical modes by up to 7%, but in 39 whose first cell had forces of over 0.04 eV/Å it moved the entropy by up to 6%, and in 17 of those a low mode by 10 to 58%. ", "For a random 30 early molecules of over 35 atoms, a longer search of the gas's shapes, from another seed, gained at most 0.6 kJ/mol (0.3% of the static energy). "], "spin": {"net_unpaired_electrons": "0", "about": "No other spin of the crystal's own molecule was calculated. The monomer's spin was chosen separately."}, "sublimation": [{"change": "Zn2(C9H18NS2)4, crystal → Zn2(C9H18NS2)4, gas", "static_energy_kJ_per_mol": {"rev-vdW-DF2": 323.1, "r²SCAN-D4": 281.5, "r²SCAN+rVV10": 322.3, "PBE0-D4": 277.4, "range": "45.7 kJ/mol, 15% of their mean size"}, "enthalpy_at_298_K_kJ_per_mol_guessed_as_2RT_less": {"rev-vdW-DF2": 318.2, "r²SCAN-D4": 276.5, "r²SCAN+rVV10": 317.3, "PBE0-D4": 272.5, "range": "45.7 kJ/mol, 15% of their mean size"}}, {"change": "1/2 Zn2(C9H18NS2)4, crystal → ZnC18H36N2S4 (the monomer), gas", "static_energy_kJ_per_mol": {"rev-vdW-DF2": 193.7, "r²SCAN-D4": 168.7, "r²SCAN+rVV10": 192.3, "PBE0-D4": 171.5, "range": "25.0 kJ/mol, 14% of their mean size"}, "enthalpy_at_298_K_kJ_per_mol_guessed_as_2RT_less": {"rev-vdW-DF2": 188.7, "r²SCAN-D4": 163.8, "r²SCAN+rVV10": 187.3, "PBE0-D4": 166.5, "range": "24.9 kJ/mol, 14% of their mean size"}}], "parts_of_the_first_static_energy_kJ_per_mol": {"parting_the_rigid_molecules_in_rev-vdW-DF2": 355.1, "their_relaxing_in_the_gas_in_rev-vdW-DF2": -31.9, "the_D4_term_of_r²SCAN-D4": 174.6, "the_D4_term_of_PBE0-D4": 282.8}, "in_rev-vdW-DF2": {"mean_bonds_Å": {"measured": {"Zn–S": 2.365}, "relaxed_crystal": {"Zn–S": 2.375}, "gas": {"Zn–S": 2.422}}, "crystal": {"density_g_per_cm3": 1.352, "short_contacts_between_molecules_Å": {"S···H": 2.6, "H···H": 2.13, "C···H": 2.74, "Zn···C": 4.13}, "space_group": "P2_1/c", "hall_symbol": "-P 2ybc", "cell_Å_and_degrees": [15.765, 16.28, 18.186, 90.0, 93.594, 90.0], "fractional_sites": "Zn 0.2918 0.9194 0.1090; Zn 0.2227 0.9270 0.9032; S 0.3691 0.7989 0.1382; S 0.2887 0.9083 0.2435; S 0.1433 0.8132 0.8581; S 0.2318 0.9349 0.7696; S 0.1559 0.8985 0.0484; S 0.3532 0.0428 0.0745; S 0.1546 0.0428 0.9458; S 0.3614 0.9124 0.9591; N 0.3729 0.7703 0.2838; N 0.1483 0.8047 0.7109; N 0.0837 0.0450 0.0743; N 0.4138 0.0687 0.9434; C 0.3466 0.8206 0.2285; C 0.1718 0.8467 0.7724; C 0.1276 0.0004 0.0279; C 0.3788 0.0140 0.9874; C 0.6612 0.6487 0.2472; C 0.4261 0.9163 0.5312; C 0.8477 0.6993 0.7115; C 0.1563 0.8765 0.4701; C 0.1217 0.0469 0.3507; C 0.0695 0.3089 0.0022; C 0.3514 0.0994 0.6689; C 0.2997 0.3576 0.9615; C 0.4215 0.6952 0.2698; C 0.3527 0.7865 0.3603; C 0.0935 0.7318 0.7135; C 0.1751 0.8318 0.6387; C 0.0551 0.0127 0.1440; C 0.0620 0.1316 0.0590; C 0.4394 0.0489 0.8688; C 0.4295 0.1544 0.9668; C 0.5654 0.6341 0.2467; C 0.3934 0.8433 0.4850; C 0.9422 0.6782 0.7150; C 0.1644 0.9359 0.5354; C 0.0731 0.0119 0.2827; C 0.1059 0.2802 0.0777; C 0.4099 0.0643 0.7315; C 0.3761 0.2999 0.9663; C 0.5176 0.7087 0.2742; C 0.4078 0.8506 0.4026; C 0.9990 0.7537 0.7089; C 0.1244 0.9043 0.6048; C 0.1059 0.0461 0.2116; C 0.1361 0.1908 0.0773; C 0.3824 0.0888 0.8078; C 0.3505 0.2094 0.9612; H 0.6943 0.5944 0.2268; H 0.6879 0.6619 0.3035; H 0.6759 0.7015 0.2121; H 0.4154 0.9070 0.5900; H 0.3930 0.9732 0.5133; H 0.4946 0.9264 0.5264; H 0.8088 0.6437 0.7176; H 0.8275 0.7279 0.6582; H 0.8326 0.7425 0.7555; H 0.1913 0.8987 0.4235; H 0.0894 0.8686 0.4499; H 0.1813 0.8149 0.4846; H 0.0939 0.0268 0.4018; H 0.1209 0.1145 0.3497; H 0.1886 0.0269 0.3534; H 0.0544 0.3750 0.0025; H 0.0105 0.2758 0.9851; H 0.1154 0.2985 0.9599; H 0.3738 0.0825 0.6147; H 0.3481 0.1671 0.6716; H 0.2862 0.0753 0.6716; H 0.3193 0.4226 0.9600; H 0.2604 0.3497 0.0090; H 0.2591 0.3458 0.9110; H 0.4003 0.6725 0.2146; H 0.4035 0.6489 0.3101; H 0.3591 0.7272 0.3892; H 0.2852 0.8046 0.3600; H 0.1109 0.6987 0.7651; H 0.1089 0.6915 0.6675; H 0.2429 0.8489 0.6456; H 0.1705 0.7778 0.6023; H 0.9873 0.0292 0.1460; H 0.0601 0.9455 0.1422; H 0.0082 0.1466 0.0925; H 0.0394 0.1366 0.0006; H 0.5055 0.0703 0.8657; H 0.4384 0.9818 0.8629; H 0.4777 0.1784 0.9311; H 0.4581 0.1538 0.0238; H 0.5402 0.6189 0.1901; H 0.5528 0.5799 0.2810; H 0.3248 0.8355 0.4920; H 0.4234 0.7860 0.5064; H 0.9597 0.6456 0.7672; H 0.9541 0.6346 0.6702; H 0.1348 0.9953 0.5193; H 0.2322 0.9498 0.5496; H 0.0045 0.0260 0.2841; H 0.0786 0.9442 0.2828; H 0.0575 0.2874 0.1187; H 0.1599 0.3199 0.0965; H 0.4761 0.0847 0.7257; H 0.4105 0.9966 0.7273; H 0.4182 0.3139 0.9215; H 0.4145 0.3106 0.0184; H 0.5315 0.7629 0.2404; H 0.5405 0.7230 0.3316; H 0.3910 0.9128 0.3821; H 0.4756 0.8410 0.3930; H 0.9874 0.7975 0.7536; H 0.9825 0.7857 0.6564; H 0.1240 0.9540 0.6460; H 0.0578 0.8859 0.5917; H 0.1738 0.0308 0.2080; H 0.1016 0.1138 0.2130; H 0.1669 0.1748 0.1315; H 0.1846 0.1829 0.0367; H 0.3845 0.1564 0.8131; H 0.3158 0.0703 0.8139; H 0.3137 0.1979 0.9086; H 0.3086 0.1935 0.0054"}, "gas": {"Zn2(C9H18NS2)4": {"search": "The learned potential OrbMol-v2 relaxed 120 shaken starts, with any groups turned, and no other isomer tried. DFT relaxed the shape that it has in the crystal's start, and the potential's lowest. The second ended lower, by 11.9 kJ/mol.", "ligand_atoms_at_bonding_distance": "Zn has 4 S; Zn has 5 S", "dipole_D": 1.81, "structure_Å": "Zn -0.216 -0.706 2.032; Zn 0.203 0.633 -1.057; S 1.648 -2.068 1.723; S -0.865 -2.770 3.118; S 2.195 -0.721 -1.805; S 0.800 1.531 -3.138; S -1.282 -1.030 -0.170; S -0.812 1.355 2.827; S -2.133 1.746 -0.729; S 1.414 1.521 0.813; N 0.902 -4.590 2.193; N 3.141 0.547 -3.975; N -3.758 -0.085 0.350; N -0.058 3.604 1.627; C 0.591 -3.288 2.343; C 2.154 0.447 -3.062; C -2.537 0.213 -0.131; C 0.158 2.283 1.727; C 3.187 -4.867 -2.297; C -2.228 -6.375 -0.407; C 4.268 5.345 -4.937; C 5.045 -3.787 -5.671; C -4.674 -3.092 4.301; C -5.151 4.149 0.520; C 0.624 5.594 -2.950; C -3.129 4.541 4.734; C 2.110 -4.984 1.450; C 0.050 -5.670 2.704; C 3.142 1.605 -4.990; C 4.293 -0.358 -3.965; C -4.129 -1.424 0.825; C -4.798 0.953 0.409; C 0.775 4.471 0.779; C -1.170 4.265 2.319; C 3.316 -4.986 -0.779; C -1.605 -5.590 0.746; C 3.647 4.052 -5.462; C 5.256 -2.553 -4.796; C -4.576 -2.956 2.783; C -5.606 3.093 1.531; C 1.152 5.457 -1.522; C -1.953 5.470 4.419; C 1.964 -4.882 -0.074; C -0.665 -6.448 1.595; C 3.761 2.902 -4.462; C 4.062 -1.600 -4.828; C -4.286 -1.521 2.343; C -4.667 1.883 1.621; C 0.236 4.603 -0.645; C -0.788 4.769 3.712; H 4.167 -4.955 -2.791; H 2.753 -3.891 -2.571; H 2.534 -5.656 -2.705; H -2.907 -5.744 -1.001; H -2.805 -7.238 -0.039; H -1.452 -6.760 -1.089; H 4.157 6.170 -5.657; H 5.344 5.215 -4.737; H 3.790 5.654 -3.993; H 5.908 -4.468 -5.625; H 4.898 -3.503 -6.726; H 4.154 -4.350 -5.351; H -4.894 -4.128 4.598; H -5.470 -2.449 4.709; H -3.725 -2.801 4.780; H -5.851 4.998 0.492; H -5.079 3.743 -0.501; H -4.155 4.537 0.784; H 1.289 6.218 -3.568; H -0.375 6.059 -2.959; H 0.541 4.606 -3.429; H -3.903 5.066 5.313; H -2.795 3.672 5.323; H -3.607 4.156 3.820; H 2.352 -6.017 1.747; H 2.938 -4.337 1.781; H -0.682 -5.219 3.388; H 0.692 -6.350 3.291; H 2.105 1.785 -5.312; H 3.703 1.232 -5.863; H 5.166 0.210 -4.331; H 4.489 -0.652 -2.923; H -5.077 -1.701 0.327; H -3.354 -2.128 0.490; H -5.772 0.437 0.430; H -4.736 1.535 -0.524; H 0.817 5.458 1.272; H 1.791 4.053 0.757; H -2.001 3.548 2.375; H -1.495 5.107 1.683; H 3.804 -5.943 -0.515; H 3.974 -4.183 -0.401; H -2.396 -5.175 1.394; H -1.056 -4.718 0.348; H 2.579 4.219 -5.694; H 4.129 3.766 -6.415; H 6.165 -2.016 -5.123; H 5.440 -2.862 -3.751; H -5.514 -3.303 2.311; H -3.770 -3.611 2.407; H -6.628 2.750 1.283; H -5.680 3.557 2.529; H 1.280 6.457 -1.069; H 2.156 4.993 -1.541; H -2.302 6.317 3.800; H -1.578 5.912 5.357; H 1.286 -5.672 -0.443; H 1.503 -3.912 -0.325; H -1.235 -7.263 2.076; H 0.079 -6.943 0.944; H 3.243 3.174 -3.526; H 4.822 2.728 -4.205; H 3.855 -1.294 -5.870; H 3.159 -2.116 -4.459; H -3.356 -1.163 2.820; H -5.099 -0.859 2.689; H -4.874 1.313 2.541; H -3.620 2.222 1.687; H -0.782 5.036 -0.627; H 0.150 3.595 -1.084; H -0.445 3.910 4.316; H 0.067 5.462 3.622"}, "ZnC18H36N2S4 (the monomer)": {"search": "The learned potential OrbMol-v2 relaxed 88 shaken starts, with its groups turned and its ligands swung about the metal. DFT relaxed the shape that it has in the crystal's start, and the potential's lowest. The second ended lower, by 5.3 kJ/mol.", "net_unpaired_electrons": 0, "ligand_atoms_at_bonding_distance": "Zn has 4 S", "dipole_D": 0.0, "structure_Å": "Zn 0.000 0.000 0.000; S -2.141 0.594 -0.777; S -0.338 2.079 1.052; S 1.837 -0.662 -1.315; S 0.642 -2.012 1.041; N -2.754 2.969 0.304; N 2.754 -2.969 -0.304; C -1.842 1.986 0.204; C 1.842 -1.986 -0.204; C -5.260 4.031 -3.929; C -3.175 5.064 4.861; C 3.964 -4.318 -5.000; C 4.472 -4.777 4.067; C -4.039 2.904 -0.398; C -2.515 4.162 1.123; C 3.786 -2.960 -1.346; C 2.768 -4.106 0.622; C -5.312 3.425 -2.527; C -2.712 5.227 3.415; C 4.407 -3.626 -3.712; C 3.618 -5.027 2.825; C -3.973 3.518 -1.798; C -2.986 3.985 2.567; C 3.330 -3.660 -2.627; C 3.629 -3.843 1.858; H -6.231 3.953 -4.439; H -4.510 3.519 -4.551; H -4.986 5.098 -3.889; H -2.967 5.965 5.456; H -2.663 4.217 5.345; H -4.259 4.871 4.912; H 4.749 -4.281 -5.769; H 3.063 -3.839 -5.415; H 3.722 -5.378 -4.817; H 5.523 -4.591 3.795; H 4.449 -5.637 4.752; H 4.111 -3.896 4.622; H -4.347 1.850 -0.461; H -4.781 3.435 0.222; H -3.044 5.003 0.643; H -1.438 4.388 1.100; H 4.678 -3.458 -0.930; H 4.054 -1.915 -1.560; H 3.147 -4.980 0.065; H 1.731 -4.323 0.920; H -5.614 2.365 -2.592; H -6.093 3.933 -1.931; H -3.213 6.102 2.960; H -1.630 5.446 3.393; H 5.329 -4.102 -3.331; H 4.668 -2.574 -3.926; H 2.576 -5.237 3.125; H 3.977 -5.933 2.302; H -3.194 2.990 -2.374; H -3.658 4.575 -1.724; H -4.067 3.755 2.578; H -2.467 3.113 3.000; H 3.060 -4.708 -2.401; H 2.415 -3.162 -2.991; H 3.246 -2.941 2.365; H 4.666 -3.623 1.547"}}}, "run_times": ["r²SCAN single point on a molecule, to choose its spin, in VASP (122 atoms): 246 s on 32 vCPUs (AMD EPYC).", "rev-vdW-DF2 relaxation of a crystal and its cell in VASP, 2 runs (488 atoms): 3,818 to 11,048 s each on 32 vCPUs (AMD EPYC, Intel Xeon).", "single points on a crystal, up to r²SCAN+rVV10, in VASP (488 atoms): 2,983 s on 32 vCPUs (AMD EPYC).", "single points on a crystal, up to PBE0, in VASP (488 atoms): 13,058 s on 32 vCPUs (AMD EPYC).", "rev-vdW-DF2 single point on a molecule in its crystal's shape, in VASP (122 atoms): 513 s on 32 vCPUs (AMD EPYC).", "a search of a molecule's shapes, with the learned potential OrbMol-v2, 4 runs (61 to 122 atoms): 67 to 1,242 s each on 8 vCPUs (Intel Xeon).", "rev-vdW-DF2 relaxation of a molecule in VASP, 2 runs (122 atoms): 3,192 to 5,854 s each on 32 vCPUs (AMD EPYC).", "single points on a molecule, up to r²SCAN+rVV10, in VASP (122 atoms): 1,861 s on 32 vCPUs (AMD EPYC).", "single points on a molecule, up to PBE0, in VASP (122 atoms): 3,559 s on 32 vCPUs (AMD EPYC).", "r²SCAN single point on a molecule, to choose its spin, in VASP (61 atoms): 84 s on 16 vCPUs (AMD EPYC).", "rev-vdW-DF2 relaxation of a molecule in VASP, 2 runs (61 atoms): 591 to 2,421 s each on 16 vCPUs (AMD EPYC).", "single points on a molecule, up to r²SCAN+rVV10, in VASP (61 atoms): 1,047 s on 16 vCPUs (AMD EPYC).", "single points on a molecule, up to PBE0, in VASP (61 atoms): 735 s on 16 vCPUs (AMD EPYC)."]}